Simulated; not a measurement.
{"material": "monolayer WS₂ on Ni(111)", "family": "contacts to monolayer semiconductors", "design": {"channel": "WS2", "contact": "Ni", "face": null}, "system": "monolayer WS₂ on Ni(111)", "channel": "WS₂", "contact": "Ni", "contact_structure": "fcc", "contact_face": "(111)", "method": "One unstrained sheet on a slab of the contact, relaxed in r²SCAN+rVV10 by our DFT code, with 0.1 eV of Gaussian smearing, from a structure that the learned potential PET-MAD had chosen and relaxed. The free sheet's HSE06 band edges, with spin–orbit shifts from r²SCAN in VASP, are placed by the electrostatic potential at the sheet's innermost atoms. The values are the cells' weighted mean.", "check_against_measurements": {"summary": "Against published spectra of 18 monolayers on clean conductors (such as those of Bruix et al.), hole barriers were 0.20 eV off (root mean square, and 0.64 at worst), and the change from one channel to another 0.13 eV off, while three monolayer transistors' electron barriers (Xing et al. and Liu et al.) were 0.16 to 0.63 eV under the calculated ones. The change from one contact to another is much less sure: in those spectra it was 0.23 eV off, no better than predicting no change (0.20), and in devices, mostly of thicker flakes that were calculated as one sheet, it was 0.34 eV off against 0.42, a gain that rests on one laboratory's series, with only 5 of 14 large calculated changes measured at half their size or more. One more measured contact gave no result, as its relaxation didn't settle. A later comparison, with one spectrum each of MoSSe, WSSe, PtTe₂, phosphorene, arsenene and PbI₂ (such as that of Sakano et al.), was worse: their hole barriers were 0.38 eV off (0.73 for phosphorene), and a change of channel 0.41 eV, against 0.73 for predicting none. Beyond those, only the dichalcogenides of Mo and W, PtSe₂, InSe and GaSe were compared. The other properties, the metallic compounds and most of the other contacts weren't.", "properties": {"electron barrier": {"bar": "missed, with an error of 0.23 eV in a change of contact in spectra, against 0.20 for predicting no change, though it met the bar in devices and, over all the spectra, for a change of channel", "least_change_taken_as_resolved": "0.45 eV"}, "hole barrier": {"bar": "missed, with an error of 0.23 eV in a change of contact in spectra, against 0.20 for predicting no change, though it met the bar in devices and, over all the spectra, for a change of channel", "least_change_taken_as_resolved": "0.45 eV"}}, "failed": {"a barrier's change between two contacts, against spectra": "an error in a change of 0.23 eV, against a bar of 0.40 and 0.20 for predicting no change, though it beat that against devices"}}, "limits": "This is an ideal, clean and static contact to an undoped sheet, unlike a metal that is evaporated straight onto one. The free sheet's edges are moved rigidly, which leaves out the contact's screening of the gap and the mixing of their states. Barriers read from transistors can be far lower. Only Fe, Co and Ni have spin, and no charge density wave is looked for. The sheet can shift one thin slab's work function by up to about 0.3 eV.", "caution": "Some of these results are doubtful; see the notes after them.", "definitions": "The electron barrier is the sheet's conduction edge less the Fermi level, and the hole barrier the Fermi level less its valence edge. The spacing is between the two facing planes of atoms. The work of separation parts the two without letting either relax.", "free_sheet": {"lattice_A": [3.17, 3.17], "ionisation_energy_eV": 5.89, "electron_affinity_eV": 3.823}, "values": {"electron_barrier_eV": 0.819, "hole_barrier_eV": 1.247, "work_function_of_slab_underside_eV": 5.035, "vacuum_level_change_on_adding_sheet_eV": -0.411, "rigid_work_of_separation_J_per_m2": 1.189, "spacing_between_outer_planes_A": 2.145}, "cells": [{"contact_thickness": "5 planes", "contact_strains": [-0.0123, -0.0123], "area_A2": 60.9, "weight": 0.5, "values": {"electron_barrier_eV": 0.806, "hole_barrier_eV": 1.261, "work_function_of_slab_underside_eV": 5.033, "vacuum_level_change_on_adding_sheet_eV": -0.418, "rigid_work_of_separation_J_per_m2": 1.173, "spacing_between_outer_planes_A": 2.156}, "largest_force_eV_per_A": 0.033, "structure_from_learned_potential": {"cell_A": [[-1.585, 8.235, 0.0], [-6.339, -5.49, 0.0], [0.0, 0.0, 27.266]], "symbols": ["W", "S", "S", "W", "S", "S", "W", "S", "S", "W", "S", "S", "W", "S", "S", "W", "S", "S", "W", "S", "S", "Ni", "Ni", "Ni", "Ni", "Ni", "Ni", "Ni", "Ni", "Ni", "Ni", "Ni", "Ni", "Ni", "Ni", "Ni", "Ni", "Ni", "Ni", "Ni", "Ni", "Ni", "Ni", "Ni", "Ni", "Ni", "Ni", "Ni", "Ni", "Ni", "Ni", "Ni", "Ni", "Ni", "Ni", "Ni", "Ni", "Ni", "Ni", "Ni", "Ni", "Ni", "Ni", "Ni", "Ni", "Ni", "Ni", "Ni", "Ni", "Ni", "Ni", "Ni", "Ni", "Ni", "Ni", "Ni", "Ni", "Ni", "Ni", "Ni", "Ni"], "positions_A": [[-8.169, 0.628, 18.673], [-8.167, 2.448, 20.266], [-8.156, 2.481, 17.152], [-9.754, 3.37, 18.707], [-9.761, 5.214, 20.251], [-9.739, 5.181, 17.122], [-6.58, 3.379, 18.714], [-6.581, 5.221, 20.258], [-6.61, 5.195, 17.134], [-8.174, 6.128, 18.694], [-8.164, 7.966, 20.232], [-8.179, 7.96, 17.057], [-3.412, 3.381, 18.662], [-3.415, 5.204, 20.225], [-3.417, 5.209, 17.034], [-4.998, 6.119, 18.67], [-5.012, 7.941, 20.237], [-4.981, 7.942, 17.07], [-6.582, 8.864, 18.662], [-6.562, 10.688, 20.238], [-6.589, 10.711, 17.088], [-0.03, -0.012, 15.033], [-0.768, 4.146, 15.022], [-1.578, 1.877, 15.033], [-2.418, -0.432, 15.032], [-3.153, -2.773, 15.004], [-2.421, 5.948, 15.006], [-3.152, 3.672, 14.972], [-3.968, 1.387, 14.983], [-4.735, -0.918, 14.972], [-5.506, -3.209, 15.034], [-5.532, 3.154, 15.033], [-6.362, 0.886, 15.014], [-6.603, 2.287, 13.002], [-5.811, -1.83, 13.002], [-0.264, 1.372, 13.002], [-1.056, -0.915, 13.002], [-3.434, 5.032, 13.002], [-1.056, 5.49, 13.002], [-1.849, 3.202, 13.002], [-2.641, 0.915, 13.002], [-3.434, -1.372, 13.002], [-4.226, -3.66, 13.002], [-4.226, 2.745, 13.002], [-5.018, 0.458, 13.002], [-5.283, 1.83, 10.99], [-4.49, -2.287, 10.99], [-6.867, 3.66, 10.99], [-1.321, 6.862, 10.99], [-2.113, 4.575, 10.99], [-6.075, -0.458, 10.99], [-0.528, 2.745, 10.99], [-1.321, 0.458, 10.99], [-2.113, -1.83, 10.99], [-4.49, 4.117, 10.99], [-2.905, 2.287, 10.99], [-3.698, 0.0, 10.99], [-3.962, 1.372, 8.989], [-4.754, 5.49, 8.989], [-5.547, 3.202, 8.989], [-6.339, 0.915, 8.989], [-0.792, 4.117, 8.989], [-4.754, -0.915, 8.989], [-5.547, -3.202, 8.989], [0.0, 0.0, 8.989], [-2.377, 5.947, 8.989], [-3.17, 3.66, 8.989], [-1.585, 1.83, 8.989], [-2.377, -0.458, 8.989], [-2.641, 0.915, 7.0], [-3.434, 5.032, 7.0], [-4.226, 2.745, 7.0], [-5.018, 0.458, 7.0], [-5.811, -1.83, 7.0], [-3.434, -1.372, 7.0], [-4.226, -3.66, 7.0], [-6.603, 2.287, 7.0], [-1.056, 5.49, 7.0], [-1.849, 3.202, 7.0], [-0.264, 1.372, 7.0], [-1.056, -0.915, 7.0]]}, "structure_after_dft": {"cell_A": [[-1.585, 8.235, 0.0], [-6.339, -5.49, 0.0], [0.0, 0.0, 27.266]], "symbols": ["W", "S", "S", "W", "S", "S", "W", "S", "S", "W", "S", "S", "W", "S", "S", "W", "S", "S", "W", "S", "S", "Ni", "Ni", "Ni", "Ni", "Ni", "Ni", "Ni", "Ni", "Ni", "Ni", "Ni", "Ni", "Ni", "Ni", "Ni", "Ni", "Ni", "Ni", "Ni", "Ni", "Ni", "Ni", "Ni", "Ni", "Ni", "Ni", "Ni", "Ni", "Ni", "Ni", "Ni", "Ni", "Ni", "Ni", "Ni", "Ni", "Ni", "Ni", "Ni", "Ni", "Ni", "Ni", "Ni", "Ni", "Ni", "Ni", "Ni", "Ni", "Ni", "Ni", "Ni", "Ni", "Ni", "Ni", "Ni", "Ni", "Ni", "Ni", "Ni", "Ni"], "positions_A": [[-8.164, 0.629, 18.744], [-8.168, 2.441, 20.342], [-8.147, 2.486, 17.218], [-9.756, 3.358, 18.786], [-9.765, 5.208, 20.323], [-9.734, 5.152, 17.192], [-6.582, 3.376, 18.794], [-6.587, 5.219, 20.332], [-6.633, 5.189, 17.202], [-8.178, 6.126, 18.769], [-8.161, 7.968, 20.301], [-8.184, 7.956, 17.107], [-3.412, 3.371, 18.73], [-3.419, 5.199, 20.29], [-3.418, 5.214, 17.116], [-5.009, 6.118, 18.741], [-5.024, 7.937, 20.308], [-4.968, 7.93, 17.126], [-6.583, 8.861, 18.722], [-6.559, 10.677, 20.305], [-6.603, 10.726, 17.148], [-0.032, -0.016, 15.06], [-0.767, 4.153, 15.01], [-1.58, 1.886, 15.054], [-2.424, -0.44, 15.025], [-3.15, -2.777, 14.976], [-2.419, 5.942, 14.981], [-3.153, 3.672, 14.94], [-3.958, 1.379, 14.95], [-4.74, -0.917, 14.943], [-5.5, -3.209, 15.056], [-5.523, 3.148, 15.038], [-6.358, 0.889, 14.993], [-6.603, 2.287, 12.991], [-5.811, -1.83, 12.991], [-0.264, 1.372, 12.991], [-1.056, -0.915, 12.991], [-3.434, 5.032, 12.991], [-1.056, 5.49, 12.991], [-1.849, 3.202, 12.991], [-2.641, 0.915, 12.991], [-3.434, -1.372, 12.991], [-4.226, -3.66, 12.991], [-4.226, 2.745, 12.991], [-5.018, 0.458, 12.991], [-5.283, 1.83, 10.976], [-4.49, -2.287, 10.976], [-6.867, 3.66, 10.976], [-1.321, 6.862, 10.976], [-2.113, 4.575, 10.976], [-6.075, -0.458, 10.976], [-0.528, 2.745, 10.976], [-1.321, 0.458, 10.976], [-2.113, -1.83, 10.976], [-4.49, 4.117, 10.976], [-2.905, 2.287, 10.976], [-3.698, 0.0, 10.976], [-3.962, 1.372, 8.96], [-4.754, 5.49, 8.96], [-5.547, 3.202, 8.96], [-6.339, 0.915, 8.96], [-0.792, 4.117, 8.96], [-4.754, -0.915, 8.96], [-5.547, -3.202, 8.96], [0.0, 0.0, 8.96], [-2.377, 5.947, 8.96], [-3.17, 3.66, 8.96], [-1.585, 1.83, 8.96], [-2.377, -0.458, 8.96], [-2.641, 0.915, 6.964], [-3.434, 5.032, 6.964], [-4.226, 2.745, 6.964], [-5.018, 0.458, 6.964], [-5.811, -1.83, 6.964], [-3.434, -1.372, 6.964], [-4.226, -3.66, 6.964], [-6.603, 2.287, 6.964], [-1.056, 5.49, 6.964], [-1.849, 3.202, 6.964], [-0.264, 1.372, 6.964], [-1.056, -0.915, 6.964]]}}, {"contact_thickness": "6 planes", "contact_strains": [-0.0123, -0.0123], "area_A2": 60.9, "weight": 0.5, "values": {"electron_barrier_eV": 0.832, "hole_barrier_eV": 1.234, "work_function_of_slab_underside_eV": 5.036, "vacuum_level_change_on_adding_sheet_eV": -0.404, "rigid_work_of_separation_J_per_m2": 1.206, "spacing_between_outer_planes_A": 2.133}, "largest_force_eV_per_A": 0.018, "structure_from_learned_potential": {"cell_A": [[-1.585, 8.235, 0.0], [-6.339, -5.49, 0.0], [0.0, 0.0, 29.276]], "symbols": ["W", "S", "S", "W", "S", "S", "W", "S", "S", "W", "S", "S", "W", "S", "S", "W", "S", "S", "W", "S", "S", "Ni", "Ni", "Ni", "Ni", "Ni", "Ni", "Ni", "Ni", "Ni", "Ni", "Ni", "Ni", "Ni", "Ni", "Ni", "Ni", "Ni", "Ni", "Ni", "Ni", "Ni", "Ni", "Ni", "Ni", "Ni", "Ni", "Ni", "Ni", "Ni", "Ni", "Ni", "Ni", "Ni", "Ni", "Ni", "Ni", "Ni", "Ni", "Ni", "Ni", "Ni", "Ni", "Ni", "Ni", "Ni", "Ni", "Ni", "Ni", "Ni", "Ni", "Ni", "Ni", "Ni", "Ni", "Ni", "Ni", "Ni", "Ni", "Ni", "Ni", "Ni", "Ni", "Ni", "Ni", "Ni", "Ni", "Ni", "Ni", "Ni", "Ni", "Ni", "Ni"], "positions_A": [[-8.169, 0.628, 20.684], [-8.167, 2.448, 22.276], [-8.156, 2.481, 19.163], [-9.755, 3.369, 20.716], [-9.761, 5.214, 22.262], [-9.739, 5.181, 19.132], [-6.58, 3.379, 20.725], [-6.581, 5.221, 22.268], [-6.61, 5.195, 19.144], [-8.173, 6.128, 20.704], [-8.164, 7.966, 22.243], [-8.179, 7.96, 19.068], [-3.412, 3.382, 20.673], [-3.415, 5.204, 22.235], [-3.417, 5.209, 19.044], [-4.997, 6.119, 20.68], [-5.012, 7.941, 22.247], [-4.981, 7.942, 19.081], [-6.581, 8.864, 20.673], [-6.562, 10.688, 22.248], [-6.589, 10.71, 19.098], [-0.03, -0.012, 17.043], [-0.769, 4.146, 17.032], [-1.578, 1.878, 17.044], [-2.419, -0.432, 17.042], [-3.154, -2.773, 17.013], [-2.422, 5.948, 17.016], [-3.152, 3.672, 16.983], [-3.968, 1.387, 16.994], [-4.735, -0.918, 16.982], [-5.506, -3.209, 17.045], [-5.532, 3.154, 17.044], [-6.362, 0.886, 17.024], [-6.603, 2.287, 15.013], [-5.811, -1.83, 15.013], [-0.264, 1.372, 15.013], [-1.056, -0.915, 15.013], [-3.434, 5.032, 15.013], [-1.056, 5.49, 15.013], [-1.849, 3.202, 15.013], [-2.641, 0.915, 15.013], [-3.434, -1.372, 15.013], [-4.226, -3.66, 15.013], [-4.226, 2.745, 15.013], [-5.018, 0.458, 15.013], [-5.283, 1.83, 13.003], [-4.49, -2.287, 13.003], [-6.867, 3.66, 13.003], [-1.321, 6.862, 13.003], [-2.113, 4.575, 13.003], [-6.075, -0.458, 13.003], [-0.528, 2.745, 13.003], [-1.321, 0.458, 13.003], [-2.113, -1.83, 13.003], [-4.49, 4.117, 13.003], [-2.905, 2.287, 13.003], [-3.698, 0.0, 13.003], [-3.962, 1.372, 10.99], [-4.754, 5.49, 10.99], [-5.547, 3.202, 10.99], [-6.339, 0.915, 10.99], [-0.792, 4.117, 10.99], [-4.754, -0.915, 10.99], [-5.547, -3.202, 10.99], [0.0, 0.0, 10.99], [-2.377, 5.947, 10.99], [-3.17, 3.66, 10.99], [-1.585, 1.83, 10.99], [-2.377, -0.458, 10.99], [-2.641, 0.915, 8.989], [-3.434, 5.032, 8.989], [-4.226, 2.745, 8.989], [-5.018, 0.458, 8.989], [-5.811, -1.83, 8.989], [-3.434, -1.372, 8.989], [-4.226, -3.66, 8.989], [-6.603, 2.287, 8.989], [-1.056, 5.49, 8.989], [-1.849, 3.202, 8.989], [-0.264, 1.372, 8.989], [-1.056, -0.915, 8.989], [-1.321, 0.458, 7.0], [-2.113, 4.575, 7.0], [-2.905, 2.287, 7.0], [-3.698, 0.0, 7.0], [-4.49, -2.287, 7.0], [-2.113, -1.83, 7.0], [-4.49, 4.117, 7.0], [-5.283, 1.83, 7.0], [-6.075, -0.458, 7.0], [-0.528, 2.745, 7.0], [-5.283, -4.575, 7.0], [-1.321, 6.862, 7.0]]}, "structure_after_dft": {"cell_A": [[-1.585, 8.235, 0.0], [-6.339, -5.49, 0.0], [0.0, 0.0, 29.276]], "symbols": ["W", "S", "S", "W", "S", "S", "W", "S", "S", "W", "S", "S", "W", "S", "S", "W", "S", "S", "W", "S", "S", "Ni", "Ni", "Ni", "Ni", "Ni", "Ni", "Ni", "Ni", "Ni", "Ni", "Ni", "Ni", "Ni", "Ni", "Ni", "Ni", "Ni", "Ni", "Ni", "Ni", "Ni", "Ni", "Ni", "Ni", "Ni", "Ni", "Ni", "Ni", "Ni", "Ni", "Ni", "Ni", "Ni", "Ni", "Ni", "Ni", "Ni", "Ni", "Ni", "Ni", "Ni", "Ni", "Ni", "Ni", "Ni", "Ni", "Ni", "Ni", "Ni", "Ni", "Ni", "Ni", "Ni", "Ni", "Ni", "Ni", "Ni", "Ni", "Ni", "Ni", "Ni", "Ni", "Ni", "Ni", "Ni", "Ni", "Ni", "Ni", "Ni", "Ni", "Ni", "Ni"], "positions_A": [[-8.168, 0.623, 20.738], [-8.171, 2.437, 22.335], [-8.15, 2.483, 19.217], [-9.761, 3.355, 20.781], [-9.769, 5.205, 22.317], [-9.738, 5.15, 19.19], [-6.582, 3.372, 20.79], [-6.588, 5.216, 22.327], [-6.633, 5.186, 19.201], [-8.18, 6.123, 20.766], [-8.165, 7.965, 22.297], [-8.185, 7.952, 19.101], [-3.416, 3.369, 20.724], [-3.421, 5.196, 22.284], [-3.421, 5.21, 19.102], [-5.009, 6.116, 20.735], [-5.026, 7.932, 22.303], [-4.977, 7.928, 19.117], [-6.586, 8.857, 20.719], [-6.561, 10.674, 22.301], [-6.604, 10.718, 19.141], [-0.032, -0.014, 17.072], [-0.767, 4.152, 17.025], [-1.578, 1.884, 17.066], [-2.42, -0.439, 17.037], [-3.151, -2.777, 16.995], [-2.418, 5.944, 17.002], [-3.151, 3.672, 16.964], [-3.959, 1.382, 16.976], [-4.738, -0.915, 16.972], [-5.501, -3.21, 17.068], [-5.526, 3.151, 17.049], [-6.358, 0.89, 17.014], [-6.603, 2.287, 15.008], [-5.811, -1.83, 15.008], [-0.264, 1.372, 15.008], [-1.056, -0.915, 15.008], [-3.434, 5.032, 15.008], [-1.056, 5.49, 15.008], [-1.849, 3.202, 15.008], [-2.641, 0.915, 15.008], [-3.434, -1.372, 15.008], [-4.226, -3.66, 15.008], [-4.226, 2.745, 15.008], [-5.018, 0.458, 15.008], [-5.283, 1.83, 12.995], [-4.49, -2.287, 12.995], [-6.867, 3.66, 12.995], [-1.321, 6.862, 12.995], [-2.113, 4.575, 12.995], [-6.075, -0.458, 12.995], [-0.528, 2.745, 12.995], [-1.321, 0.458, 12.995], [-2.113, -1.83, 12.995], [-4.49, 4.117, 12.995], [-2.905, 2.287, 12.995], [-3.698, 0.0, 12.995], [-3.962, 1.372, 10.979], [-4.754, 5.49, 10.979], [-5.547, 3.202, 10.979], [-6.339, 0.915, 10.979], [-0.792, 4.117, 10.979], [-4.754, -0.915, 10.979], [-5.547, -3.202, 10.979], [0.0, 0.0, 10.979], [-2.377, 5.947, 10.979], [-3.17, 3.66, 10.979], [-1.585, 1.83, 10.979], [-2.377, -0.458, 10.979], [-2.641, 0.915, 8.966], [-3.434, 5.032, 8.966], [-4.226, 2.745, 8.966], [-5.018, 0.458, 8.966], [-5.811, -1.83, 8.966], [-3.434, -1.372, 8.966], [-4.226, -3.66, 8.966], [-6.603, 2.287, 8.966], [-1.056, 5.49, 8.966], [-1.849, 3.202, 8.966], [-0.264, 1.372, 8.966], [-1.056, -0.915, 8.966], [-1.321, 0.458, 6.971], [-2.113, 4.575, 6.971], [-2.905, 2.287, 6.971], [-3.698, 0.0, 6.971], [-4.49, -2.287, 6.971], [-2.113, -1.83, 6.971], [-4.49, 4.117, 6.971], [-5.283, 1.83, 6.971], [-6.075, -0.458, 6.971], [-0.528, 2.745, 6.971], [-5.283, -4.575, 6.971], [-1.321, 6.862, 6.971]]}}], "notes_on_the_results": {"notes": ["the sheet is chemically bound, by over 1 J/m², so mixed states may lie in its gap, and the barriers only say where the free sheet's edges would lie"]}, "run_times": ["starting structure from the learned potential PET-MAD, 2 runs (81 to 93 atoms): 56 to 85 s each on 16 vCPUs (AMD EPYC).", "r²SCAN+rVV10 relaxation in our DFT code, 2 runs (81 to 93 atoms): 1,381 to 1,870 s each on 60 vCPUs (AMD EPYC).", "r²SCAN+rVV10 single point in our DFT code, 2 runs (81 to 93 atoms): 3,120 to 6,364 s each on 60 vCPUs (AMD EPYC).", "r²SCAN+rVV10 single points on the whole and its two parts in our DFT code, 2 runs (81 to 93 atoms): 1,328 to 1,939 s each on 60 vCPUs (AMD EPYC)."]}